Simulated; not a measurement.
{"formula": "Zr6Ti4Al3Sb3", "space_group": "P-62m", "property": "relaxed structure and formation energy", "method": {"name": "r²SCAN", "program": "dft", "known_error": "On alloys and other crystals with few anions or none in our tests, it missed measured formation enthalpies by 0.05 eV per atom and volumes by 1.5% on average. Its competing phases and elements may have used any of our builds. Put on one zero, their energies agreed within 0.13 meV per atom in nine of ten, but about one magnetic run in fifty ended in another state."}, "notes": ["A learned potential took the relaxation's first steps, and DFT finished it. No distortion of lower symmetry was looked for, except any that an order of spins or orbitals brings, so the crystal may be unstable against one.", "The values with spin–orbit coupling rest on a further run, with no atom moved and the spins started along c. All the others leave it out.", "The hull is built from a list of measured and predicted phases of these elements, in the same method. Most of those were relaxed by a learned potential and then loosely by DFT, which in a few left the potential's cell as it was.", "In our tests the cohesive energies of 22 transition metals missed by 0.4 eV per atom on average, and a compound carries its elements' errors in proportion.", "The states at the Fermi level are averaged over about 0.1 eV.", "A label such as Zr1 counts that element's sites, in the structure's order.", "Our list of phases has no other structure of this formula, so none was compared."], "caution": "Some of these results are doubtful; see the notes after them.", "structure": {"cell": {"a": 8.17, "c": 5.502}, "sites": [["Zr", "3f", 0.2474, 0, 0], ["Zr", "3g", 0.7607, 0, 0.5], ["Ti", "4h", "1/3", "2/3", 0.238], ["Al", "3f", 0.6035, 0, 0], ["Sb", "3g", 0.4063, 0, 0.5]], "relaxed_in": "r²SCAN", "before_relaxation": {"source": "a calculated one, made by putting other elements into a structure from the Materials Project or the Crystallography Open Database and relaxing it with the learned potential PET-OMat", "space_group": "P-62m", "cell": {"a": 8.181, "c": 5.497}, "sites": [["Zr", "3f", 0.2434, 0, 0], ["Zr", "3g", 0.7624, 0, 0.5], ["Ti", "4h", "1/3", "2/3", 0.2402], ["Al", "3f", 0.6014, 0, 0], ["Sb", "3g", 0.4069, 0, 0.5]]}}, "values": {"formation_energy_eV_per_atom": -0.639, "energy_above_hull_meV_per_atom": 0, "cohesive_energy_eV_per_atom": 5.09, "band_gap_eV": 0.0, "states_at_fermi_level_per_eV_per_atom": 0.52, "unenhanced_sommerfeld_coefficient_mJ_per_K2_per_mol_of_atoms": 1.23, "density_g_per_cm3": 6.19, "volume_Å3_per_atom": 19.88, "magnetic_order": "antiferromagnetic", "kind_of_order_is_decided_in_this_method": true, "net_moment_μB_per_formula_unit": 0.0, "formation_energy_with_spin_orbit_eV_per_atom": -0.638, "band_gap_with_spin_orbit_eV": 0.0, "states_at_fermi_level_with_spin_orbit_per_eV_per_atom": 0.53, "dimensions_of_bonding": 3, "is_polar": false, "nearest_neighbours_Å": {"Ti–Ti": 2.62, "Ti–Al": 2.83, "Zr–Al": 2.83, "Ti–Sb": 2.87, "Zr–Sb": 2.89}, "neighbours": {"Zr1": "3 Al (2 at 2.83 and 1 at 2.91 Å), 2 Sb at 3.04 Å, 6 Zr (4 at 3.39 and 2 at 3.50 Å) and 4 Ti at 3.40 Å", "Zr2": "3 Sb (2 at 2.89 and 1 at 2.90 Å), 2 Al at 3.04 Å, 6 Zr at 3.39 Å and 4 Ti at 3.49 Å", "Ti": "2 Ti at 2.62 and 2.88 Å, 3 Al at 2.83 Å, 3 Sb at 2.87 Å and 6 Zr (3 at 3.40 and 3 at 3.49 Å)", "Al": "4 Ti at 2.83 Å, 5 Zr (2 at 2.83, 1 at 2.91 and 2 at 3.04 Å) and 2 Sb at 3.19 Å", "Sb": "4 Ti at 2.87 Å, 5 Zr (2 at 2.89, 1 at 2.90 and 2 at 3.04 Å) and 2 Al at 3.19 Å"}, "lowest_mixture_of_other_formulas": [{"formula": "Zr5AlSb2", "space_group": "I4/mcm", "share_of_atoms": 0.5, "formation_energy_eV_per_atom": -0.755, "structure_is_from": "our own calculations"}, {"formula": "TiAl", "space_group": "P4/mmm", "share_of_atoms": 0.188, "formation_energy_eV_per_atom": -0.444, "structure_is_from": "the Materials Project"}, {"formula": "ZrTiSb", "space_group": "I4/mmm", "share_of_atoms": 0.188, "formation_energy_eV_per_atom": -0.729, "structure_is_by_analogy": true}, {"formula": "Ti3Al", "space_group": "P6_3/mmc", "share_of_atoms": 0.125, "formation_energy_eV_per_atom": -0.296, "structure_is_from": "the Materials Project"}], "energy_above_that_mixture_meV_per_atom": -5}, "notes_on_the_results": {"notes": ["The formation energy is relative to ω-Zr (lower in r²SCAN than its usual form), ω-Ti (lower in r²SCAN than its usual form), fcc Al and rhombohedral Sb.", "Only some starts reach its moments, and DFT often gives such a metal moments that the real one lacks, so this one's may not be real."]}, "run_times": {"relaxation_and_ground_state": ["The learned potential PET-MAD, first guess at the structure, which DFT may not use (16 atoms): 12 s on 4 vCPUs (AMD EPYC).", "r²SCAN single point, 18 runs: from 15 s (16 atoms, 200 k-points, light settings) to 8.4 min (32 atoms, 144 k-points, spin-polarised, light settings) on 4 vCPUs, summing to 45 min.", "r²SCAN single point, 8 runs (light settings): from 7 s (16 atoms, 175 k-points) to 59 s (32 atoms, 100 k-points, spin-polarised) on 16 vCPUs, summing to 3.7 min.", "r²SCAN single point, 2 runs (32 atoms, spin-polarised): 5 s (180 k-points) and 6 s (144 k-points, light settings) on one H100 GPU.", "r²SCAN relaxation (16 atoms, 175 k-points, 6 steps): 15 s on 16 vCPUs (AMD EPYC).", "r²SCAN relaxation (32 atoms, 100 k-points, spin-polarised, 5 steps): 6 s on one H100 GPU.", "r²SCAN relaxation (16 atoms, 175 k-points, 5 steps): 27 s on 4 vCPUs (Intel Xeon 6975P-C).", "r²SCAN single point with band energies (32 atoms, 180 k-points, bands at 48 k-points, spin-polarised): 89 s on 16 vCPUs (AMD EPYC).", "r²SCAN single point with density of states (32 atoms, 48 k-points, 384-point k-mesh for the density of states, spin-polarised): 44 s on 16 vCPUs (AMD EPYC).", "r²SCAN+SOC single point with density of states (32 atoms, 48 k-points, 384-point k-mesh for the density of states): 14 min on 16 vCPUs (AMD EPYC).", "Together these used 8.5 vCPU-hours and 17 s of an H100."]}}